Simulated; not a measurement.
{"step": "Ni(CH2CHCH2)(Cp)* → Ni(CH2CHCH2)* + (Cp)*", "covered_by": "I*, 5 in the cell, or 4.3 a nm²", "abbreviations": {"Cp": "cyclopentadienyl, C5H5"}, "face": "NiSi(111)", "about": "Part of a network of reactions for the thermal atomic layer deposition of NiSi on itself. The slab was cut from the crystal at rev-vdW-DF2's lattice (a = 5.156, b = 3.364, c = 5.600 Å), and is 8.2 Å thick, with its lowest 57% of atoms held and Ni and Si outermost. In rev-vdW-DF2 it had the lowest surface energy, by only 1 to 3%, of 39 endings of 9 low-index faces that aren't polar, each in its smallest cell, at chemical potentials midway between those of the film's equilibria with its two neighbouring solids. In rev-vdW-DF2's tests of this slab with Cl, CO and an adatom, a finer k-mesh than the energies' moved an energy of adsorption by up to 0.01 eV (0.8%), a wider cell (where the site was the same) by 0.009 eV (0.7%), and more held layers by 0.03 eV (2.3%), where the percentages are of those energies' mean size.", "method": "Plane-wave PAW DFT in our DFT code. rev-vdW-DF2 made the structures and vibrations, from starts that learned potentials proposed, and r²SCAN+rVV10, optB88-vdW and RPBE are single points on those structures. optB88-vdW is close kin to rev-vdW-DF2, so their agreement shows little. RPBE has no dispersion, so it binds large fragments too weakly, to the slab and to each other. A star marks what is adsorbed. Energies are electronic, with no zero-point energy unless they say so. PET-MAD ran with D3 dispersion. The slab is Ni42Si48, with its lowest 51 atoms held, in a cell of 1.16 nm² by 27.5 Å, with a dipole correction. Its k-mesh is 2×2 shifted for structures and 3×3 shifted for energies, which are extrapolated from a Gaussian smearing of 0.2 eV. Each energy had a search for lower electronic states. rev-vdW-DF2's also tested for a magnet, and the other methods have spin only where it found one. In a bond or a structure the slab's atoms are marked (s) and the layer's (l), and z is from the slab's highest atom under the layer alone. Atoms count as bonded within 1.22 times the sum of their covalent radii plus 0.1 Å, and hollows of different stacking aren't told apart. Wavenumbers are with the slab held still, so by the reduced mass the stretch of a bond to one of its atoms is too low, by up to about half where that atom is much the lighter. The layer is held still too, so the stretch of a heavy atom's bond to one of its light atoms can be several times too low. The layer's copies are spectators, and whatever the equation names is added to them. Every structure has that same count, which stay whole on the slab but are arranged anew, and its energy is taken against the layer alone, as its own search arranged it, which needn't be the lowest way. What is added can squeeze the spectators into the rest of a small cell, which can cost more than on a wide face at this coverage. Only a metal atom that is added, bare or in a complex, may bond to spectators, and not if one of its ligands is their like. Any other bond to one counts as another species, and so as another step. Whether such a layer would form, or last at a process's temperature, isn't tested here. Each reactant and product is at its lowest found, in a cell of its own with the whole layer. But Ni(CH2CHCH2)(Cp)* was sought by landing the free molecule, so a lower form may lie behind a barrier. A path may pass through such a form, and the values still count from the given one.", "the_layer_alone_in_rev-vdW-DF2": {"copies_by_their_bonds": {"I to 1 Ni and 1 Si": 3, "I to 1 Si": 2}}, "search": "The learned potential PET-MAD began 32 scans, tried tops in 64 further arrangements of the spectators, and refined the lowest. A further search put DFT's top on the clean face among the spectators. DFT tried only the lowest few paths, and a lower one may exist. Moves between sites, of the spectators too, are taken to be faster than the step.", "known_errors": ["Against 15 barriers of small molecules on Ru, Rh, Ir and NiAl, derived from measurements (three are those of functionals that match molecular beams, one of them RPBE), the mean absolute error was 0.41 eV (46% of the mean size) in rev-vdW-DF2, 0.50 (55%) in r²SCAN+rVV10, 0.35 (39%) in optB88-vdW and 0.16 (18%) in RPBE. On average rev-vdW-DF2 put the 7 from the gas 0.56 eV (77%) too low, the 5 splittings on the surface 0.29 eV (31%) too low and the 3 recombinations 0.28 eV (22%) too high. In rev-vdW-DF2, 29 differences between them of over 0.2 eV (0.87 on average) were 58% off, and 86% had the right sign. So rev-vdW-DF2 missed our pass mark (0.2 eV and 25%, with differences under 50% off and 85% right in sign). RPBE met it. Trends between faces are barely tested. No measured case had a halogen, a precursor or a large ligand, or was on Mo or a silicide.", "In all 26 whole reactions that were checked against tabulated enthalpies (of metal halides, carbonyls and RuO₄), all four methods put the way from the gaseous precursor to the film too far uphill, by a mean 1.6 to 1.9 eV a molecule (47% to 57% of the mean size). Their spread doesn't show this error, and how it's shared among the steps is unknown.", "That check is of clean faces. Among spectators only two values were checked, water's binding among O on Ru and CO's barrier to burning among O on Rh (with 0.44 of a layer, against the measured 0.5), and the mean absolute error was 0.18 eV (20% of the mean size) in rev-vdW-DF2, 0.33 (37%) in r²SCAN+rVV10, 0.18 (21%) in optB88-vdW and 0.27 (30%) in RPBE. These are too few for a pass.", "A lower arrangement may exist. A fragment that is no step's reactant has seldom had such a start.", "Of 161 random states and tops on covered faces, a search twice as long from another seed found one lower by over 0.1 eV for 29 (18%), by 1.12 eV at most, and only a higher one for 25. It found one for 1 of the 2 that had none.", "In 14 random cases with no spin in the narrower cells, VASP's r²SCAN+rVV10 gave the saddles' heights over their two ends within 0.008 eV of this program's on average (1.0% of their mean size), and 0.04 eV at worst."], "outcome": "The top is a saddle that was converged on DFT's forces, with a negative curvature along its mode. DFT relaxations from its two sides gave the structures before and after it. Those could stop at 0.05 eV/Å, so either may be a shelf and no true minimum. It's the highest point of a path of several stages, not all of which DFT followed. The reactants are still whole on both sides of this saddle, so it only changes how they're bound. ", "top_above_the_reactants_eV": {"covered": {"rev-vdW-DF2": 0.69, "r²SCAN+rVV10": 0.77, "optB88-vdW": 0.65, "RPBE": 1.05, "range": "0.40 eV, 51% of their mean size (0.12 eV without RPBE)"}, "clean": {"rev-vdW-DF2": 0.38, "r²SCAN+rVV10": 0.4, "optB88-vdW": 0.41, "RPBE": 0.43}}, "top_above_the_free_molecule_eV": {"covered": {"rev-vdW-DF2": -0.16, "r²SCAN+rVV10": -0.23, "optB88-vdW": -0.38, "RPBE": 1.82, "range": "2.20 eV, 340% of their mean size (0.22 eV without RPBE)", "signs": "differ, but only by RPBE's"}, "clean": {"rev-vdW-DF2": -1.54, "r²SCAN+rVV10": -1.75, "optB88-vdW": -1.63, "RPBE": -0.14}}, "rise_of_the_top_from_the_clean_face_eV": {"rev-vdW-DF2": 1.39, "r²SCAN+rVV10": 1.52, "optB88-vdW": 1.25, "RPBE": 1.96, "range": "0.71 eV, 46% of their mean size (0.27 eV without RPBE)", "signs": "agree"}, "rates": {"about": "By transition-state theory, at kT/h over the highest in free energy of the top and the two sides, with no tunnelling, diffusion or count of equivalent paths. Where two fragments meet, a constant is per site, and is to be multiplied by both coverages. The adsorbate's atoms vibrate harmonically on a rigid slab, with imaginary modes and those under 50 cm⁻¹ raised to that, which understates the entropy of what is loosely bound. They leave out the layer's own vibrations and the entropy of its arrangements. The products apart have no energy here, so no rise to them is counted.", "°C": [200, 300, 400], "forward": {"rev-vdW-DF2_zero_point_change_to_the_top_eV": -0.07, "rev-vdW-DF2_prefactor_over_the_top_at_300_°C_per_s": "8.5e+12", "log10_rate_constant_per_s": {"rev-vdW-DF2": [6.2, 7.4, 8.3], "r²SCAN+rVV10": [5.4, 6.8, 7.8], "optB88-vdW": [6.7, 7.8, 8.6], "RPBE": [2.4, 4.3, 5.6], "range": [4.3, 3.5, 3.0], "range_without_RPBE": [1.3, 1.0, 0.8]}}, "from_the_gas": {"about": "Of an ideal gas that is trapped at every collision, and then either leaves or takes this step, on 15 sites a nm². It assumes a free way to where the path begins, which may be a ready hole in the layer, so the real chance may be orders of magnitude lower.", "collisions_per_site_and_s_at_10_Pa": [6300.0, 5700.0, 5300.0], "log10_chance_per_collision_if_the_way_in_is_free": {"rev-vdW-DF2": [-4.2, -4.4, -4.5], "r²SCAN+rVV10": [-3.5, -3.8, -3.9], "optB88-vdW": [-1.8, -2.4, -2.8], "RPBE": [-25.3, -21.8, -19.3], "range": [23.5, 19.4, 16.5], "range_without_RPBE": [2.4, 2.0, 1.7]}}}, "in_rev-vdW-DF2": {"apart": {"Ni(CH2CHCH2)(Cp)*": "C to 1 Si; Ni to a spectator's I"}, "along_the_path": {"before": {"eV_against_the_top_on_the_structures_mesh": -0.69, "parting_Ni1–C10_Å": 2.12, "bonded": "C to 1 Si; Ni to a spectator's I"}, "top": {"eV_against_the_top_on_the_structures_mesh": 0.0, "parting_Ni1–C10_Å": 2.02, "bonded": "Ni to 1 Si; C to 1 Si; Ni to a spectator's I"}, "after": {"eV_against_the_top_on_the_structures_mesh": -0.1, "parting_Ni1–C10_Å": 2.2, "bonded": "Ni to 1 Si; C to 1 Si; Ni to a spectator's I"}}, "at_the_top": {"bonds_to_the_slab_Å": {"Ni1–Si(s)": [2.49], "C2–Si(s)": [1.9]}, "own_bonds_Å": {"Ni1–C5": 2.16, "C2–C5": 1.49, "Ni1–C7": 2.15, "C5–C7": 1.38, "Ni1–C10": 2.02, "Ni1–C12": 2.22, "C10–C12": 1.43, "C12–C14": 1.43, "C14–C16": 1.4, "C10–C18": 1.43, "C16–C18": 1.42}, "bader_charge_e": -0.53, "bader_charges_e": {"Ni1": 0.4, "C2": -0.66, "C5": -0.09, "C7": -0.11, "C10": -0.15, "C12": -0.14, "C14": -0.05, "C16": -0.04, "C18": -0.08}, "work_function_eV": {"the_layer_alone": 4.87, "with_it": 4.48}, "moment_of_the_cell_μB": 0.73, "wavenumbers_cm-1": "43i 66 74 89 115 121 130 162 181 201 244 287 305 332 350 553 566 570 644 710 718 764 772 779 801 827 869 894 906 943 987 1003 1022 1028 1039 1108 1111 1157 1239 1256 1267 1312 1343 1388 1396 1422 1521 2865 2936 2991 3047 3094 3111 3115 3128 3138 3141", "to_the_nearest_spectators_Å": ["Ni1–I(l) 2.53", "H3–I(l) 2.51", "H11–I(l) 3.06"], "structure_Å": "Ni1 0.00 0.00 2.43; C2 1.05 2.71 1.87; H3 1.04 3.80 2.07; H4 1.91 2.31 2.42; C5 -0.25 2.14 2.33; H6 -1.11 2.36 1.69; C7 -0.54 1.71 3.61; H8 -1.58 1.59 3.92; H9 0.21 1.74 4.40; C10 1.28 -1.52 2.81; H11 1.26 -2.27 2.02; C12 2.15 -0.38 2.86; H13 2.87 -0.09 2.10; C14 2.15 0.10 4.21; H15 2.72 0.96 4.57; C16 1.24 -0.66 4.96; H17 0.97 -0.50 6.00; C18 0.67 -1.64 4.10; H19 -0.06 -2.39 4.38; Si(s) -0.23 -0.35 -0.03; Si(s) 1.39 2.57 0.00; I(l) -2.32 -1.00 2.39; I(l) 0.52 6.26 2.09; I(l) -0.23 -4.93 2.21"}}, "notes": ["Ni(CH2CHCH2)(Cp)* is bound differently on the clean face (Ni to 1 Si; C to 1 Si), so the two faces' values are of unlike states.", "On the clean face, the reactants are still whole on both sides of the saddle, so it only changes how they're bound.", "In RPBE the reactant lies above the free molecule at this structure, so barriers and rates from that state mean little there."], "doubts": ["The barrier to getting through the layer from the gas has no estimate here, and may be what limits this step."], "run_times": ["a search for a fragment's layers with the learned potential PET-MAD (102 atoms): 2,554 s on 16 vCPUs (AMD EPYC).", "anneals by molecular dynamics, and relaxations with a learned potential, and not DFT (95 atoms): 76 s on one shared H100.", "relaxations with a learned potential, and not DFT (95 atoms): 1 s on one shared H100.", "rev-vdW-DF2 relaxation of a slab in our DFT code, 5 runs (95 atoms): 68 to 135 s each on 16 vCPUs (AMD EPYC).", "rev-vdW-DF2 single point on a slab in our DFT code, with a search for lower electronic states, 3 runs (95 atoms): 62 to 370 s each on 16 vCPUs (AMD EPYC, Intel Xeon).", "a search for a fragment's poses with the learned potential PET-MAD (109 atoms): 1,691 s on 16 vCPUs (AMD EPYC).", "a search for a step's saddles with the learned potential PET-MAD, 3 runs (109 to 114 atoms): 788 to 5,462 s each on 16 vCPUs (AMD EPYC, Intel Xeon).", "a search for a fragment's poses among spectators with the learned potential PET-MAD (114 atoms): 358 s on 16 vCPUs (AMD EPYC).", "rev-vdW-DF2 search for a saddle and its ends in our DFT code, with the learned potential PET-MAD choosing the steps (114 atoms): 13,694 s on 16 vCPUs (Intel Xeon).", "r²SCAN+rVV10 single point on a slab in our DFT code, with a search for lower electronic states (95 atoms): 143 s on 16 vCPUs (AMD EPYC).", "optB88-vdW single point on a slab in our DFT code, with a search for lower electronic states (95 atoms): 193 s on 16 vCPUs (Intel Xeon).", "RPBE single point on a slab in our DFT code, with a search for lower electronic states (95 atoms): 214 s on 16 vCPUs (Intel Xeon).", "rev-vdW-DF2 single point on a slab in our DFT code, with a search for lower electronic states (114 atoms): 383 s on 32 vCPUs (Intel Xeon).", "r²SCAN+rVV10 single point on a slab in our DFT code, with a search for lower electronic states (114 atoms): 211 s on 32 vCPUs (AMD EPYC).", "optB88-vdW single point on a slab in our DFT code, with a search for lower electronic states (114 atoms): 435 s on 32 vCPUs (Intel Xeon).", "RPBE single point on a slab in our DFT code, with a search for lower electronic states (114 atoms): 167 s on 32 vCPUs (Intel Xeon).", "rev-vdW-DF2 force constants of an adsorbate by finite differences in our DFT code, 4 runs (114 atoms): 782 to 2,010 s each on 16 vCPUs (AMD EPYC, Intel Xeon)."]}